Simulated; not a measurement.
{"formula": "K7ZrP4", "space_group": "Pmn2_1", "property": "relaxed structure and formation energy", "method": {"name": "r²SCAN+rVV10", "program": "dft", "known_error": "On compounds with a large volume per atom in our tests, it missed measured formation enthalpies by 0.06 eV per atom and volumes by 1.7% on average. Its competing phases and elements may have used any of our builds. Put on one zero, their energies agreed within 0.13 meV per atom in nine of ten, but about one magnetic run in fifty ended in another state."}, "notes": ["A learned potential took the relaxation's first steps, and DFT finished it. No distortion of lower symmetry was looked for, except any that an order of spins or orbitals brings, so the crystal may be unstable against one.", "The hull is built from a list of measured and predicted phases of these elements, in the same method. Most of those were relaxed by a learned potential and then loosely by DFT, which in a few left the potential's cell as it was.", "In our tests the cohesive energies of 22 transition metals missed by 0.4 eV per atom on average, and a compound carries its elements' errors in proportion.", "The states at the Fermi level are averaged over about 0.1 eV.", "A label such as K1 counts that element's sites, in the structure's order.", "Our list of phases has no other structure of this formula, so none was compared."], "caution": "Some of these results are doubtful; see the notes after them.", "values": {"formation_energy_eV_per_atom": -0.6, "energy_above_hull_meV_per_atom": 2, "cohesive_energy_eV_per_atom": 2.82, "band_gap_eV": 0.0, "states_at_fermi_level_per_eV_per_atom": 0.79, "unenhanced_sommerfeld_coefficient_mJ_per_K2_per_mol_of_atoms": 1.87, "density_g_per_cm3": 2.2, "volume_Å3_per_atom": 30.76, "magnetic_order": "ferromagnetic", "kind_of_order_is_decided_in_this_method": false, "net_moment_μB_per_formula_unit": 1.0, "dimensions_of_bonding": 3, "is_polar": true, "nearest_neighbours_Å": {"Zr–P": 2.52, "K–P": 3.12, "K–K": 3.21}, "neighbours": {"K1": "6 K (1 at 3.21 and 5 at 3.66 to 3.94 Å), 1 Zr at 3.49 Å and 6 P at 3.52 to 3.81 Å", "K2": "4 P (1 at 3.12, 2 at 3.27 and 1 at 3.48 Å) and 1 K at 3.21 Å [KP₄, with angles of 75, 103, 118 and 123°]", "K3": "3 P (1 at 3.19 and 2 at 3.36 Å), 7 K at 3.49 to 4.02 Å and 1 Zr at 3.89 Å", "K4": "6 P at 3.38 to 3.88 Å, 4 K at 3.56 to 3.84 Å and 2 Zr at 3.68 and 3.90 Å [KP₆ octahedron, uneven bonds, angles 64 to 107°]", "K5": "4 P at 3.15 to 3.30 Å and 4 K at 3.49 to 3.69 Å", "Zr": "4 P (1 at 2.52, 1 at 2.55 and 2 at 2.57 Å) and 1 K at 3.49 Å [ZrP₄ tetrahedron, angles 106 to 113°]", "P1 and P3": "1 Zr at 2.55 to 2.57 Å and 8 K at 3.23 to 3.81 Å", "P2": "1 Zr at 2.52 Å and 9 K at 3.12 to 3.88 Å"}, "lowest_mixture_of_other_formulas": [{"formula": "K3P", "space_group": "P6_3/mmc", "share_of_atoms": 0.619, "formation_energy_eV_per_atom": -0.36, "structure_is_from": "the Materials Project"}, {"formula": "K5P4", "space_group": "C2/m", "share_of_atoms": 0.214, "formation_energy_eV_per_atom": -0.547, "structure_is_by_analogy": true}, {"formula": "ZrP", "space_group": "P6_3/mmc", "share_of_atoms": 0.167, "formation_energy_eV_per_atom": -1.574, "structure_is_from": "the Materials Project"}], "energy_above_that_mixture_meV_per_atom": 2}, "structure": {"cell": {"a": 9.97, "b": 9.107, "c": 8.129}, "sites": [["K", "2a", 0, 0.0429, 0], ["K", "2a", 0, 0.3454, 0.2037], ["K", "2a", 0, 0.9186, 0.4638], ["K", "4b", 0.2077, 0.541, 0.4854], ["K", "4b", 0.2145, 0.1669, 0.6579], ["Zr", "2a", 0, 0.68, 0.8606], ["P", "2a", 0, 0.4088, 0.7812], ["P", "2a", 0, 0.6865, 0.1704], ["P", "4b", 0.2117, 0.8167, 0.7642]], "relaxed_in": "r²SCAN+rVV10", "before_relaxation": {"source": "a guess, made by putting other elements into another crystal's structure, and relaxing or resizing it with learned potentials", "space_group": "Pmn2_1", "cell": {"a": 10.092, "b": 9.067, "c": 8.177}, "sites": [["K", "2a", 0, 0.0411, 0], ["K", "2a", 0, 0.3417, 0.2077], ["K", "2a", 0, 0.9124, 0.4723], ["K", "4b", 0.2092, 0.5392, 0.4914], ["K", "4b", 0.2171, 0.1676, 0.6614], ["Zr", "2a", 0, 0.6777, 0.8653], ["P", "2a", 0, 0.4038, 0.7869], ["P", "2a", 0, 0.6839, 0.1762], ["P", "4b", 0.2105, 0.8158, 0.767]]}}, "notes_on_the_results": {"notes": ["The formation energy is relative to bcc K, ω-Zr (lower in r²SCAN+rVV10 than its usual form) and black P (measured enthalpies usually start from red P or else from white P, which lies higher).", "The relaxed crystal is itself among the listed phases, one built by analogy with a form of K₇NbAs₄.", "The magnetic order is undecided, since a rougher run with opposed spins, which are slight within the atomic spheres, ended near or below parallel spins and wasn't followed up. DFT often gives a metal weak moments that the real one lacks, so this one's may not be real.", "Its Fermi level lies about 0.1 eV below a gap of about 1.9 eV, with 2 holes between them for every 24 atoms."]}, "run_times": {"relaxation_and_ground_state": ["The learned potential PET-MAD, first guess at the structure, which DFT may not use (24 atoms): 7 s on 4 vCPUs (AMD EPYC).", "r²SCAN+rVV10 single point, 16 runs: from 16 s (24 atoms, 54 k-points, light settings) to 70 s (24 atoms, 54 k-points, spin-polarised, light settings) on 16 vCPUs (Intel Xeon), summing to 8.3 min.", "r²SCAN+rVV10 relaxation (24 atoms, 54 k-points, spin-polarised, 5 steps): 53 s on 16 vCPUs (Intel Xeon).", "r²SCAN+rVV10 single point with band energies, 2 runs (24 atoms, 120 k-points, spin-polarised): 68 s (bands at 14 k-points) and 93 s (bands at 93 k-points) on 16 vCPUs (Intel Xeon).", "Together these used 3.2 vCPU-hours."]}}